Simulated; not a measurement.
{"formula": "Ca2ZrIr4Ge3", "space_group": "P-4m2", "property": "Bader charges", "method": {"name": "r²SCAN, with Bader's analysis of the density", "program": "our DFT code", "known_error": "In our tests on over 100 crystals, our DFT code's and VASP's mean charges of an element differed by 0.01 e in the median, and by about 0.3 e at most, in perchlorates, where our DFT code's match a calculation with all the electrons."}, "notes": ["Sites are numbered by element in the order of the structure's list, and are given only where an element's atoms differ by 0.05 e or more.", "A Bader charge is not an oxidation state: in a salt it's usually smaller, and in an alloy it also counts how the atoms share the space.", "Our own script averages the atoms' charges, and gives any maximum of the density on a bond between two like atoms of a non-metal or metalloid to those atoms.", "Electrons between the atoms, as in an electride, count as an atom's unless the density has a maximum there.", "The values leave out spin–orbit coupling."], "values": {"mean_charges_e": {"Ca": 1.43, "Zr": 1.62, "Ir": -1.23, "Ge": 0.15}, "charges_of_unlike_sites_e": {"Ir1": -0.85, "Ir2": -0.87, "Ir3": -1.61, "Ge1": -0.01, "Ge2": 0.23}, "mean_basin_volumes_Å3": {"Ca": 13.2, "Zr": 14.0, "Ir": 24.6, "Ge": 16.3}}, "structure": {"cell": {"a": 4.155, "c": 10.865}, "sites": [["Ca", "2g", 0, 0.5, 0.2692], ["Zr", "1a", 0, 0, 0], ["Ir", "1c", 0.5, 0.5, 0.5], ["Ir", "1d", 0, 0, 0.5], ["Ir", "2g", 0, 0.5, 0.8534], ["Ge", "1b", 0.5, 0.5, 0], ["Ge", "2g", 0, 0.5, 0.6238]], "relaxed_in": "r²SCAN", "starting_structure": "a calculated one from the Alexandria database"}, "ground_state": {"method": "r²SCAN", "program": "our DFT code", "energy_above_hull_meV_per_atom": 25, "magnetic_order": "none"}, "run_times": {"this_property": ["Our DFT code, r²SCAN single point with Bader charges (10 atoms, 432 k-points): 38 s on 4 vCPUs (AMD EPYC)."]}}